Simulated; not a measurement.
{"formula": "C2H8AgN2O4Re", "space_group": "P-1", "property": "spin–orbit splittings at the band edges", "method": {"name": "r²SCAN with spin–orbit coupling", "program": "dft", "known_error": "In our tests on 11 semiconductors with no atom heavier than tellurium, r²SCAN's split-off energies were typically 5% under the measured ones (in Carrier and Wei, arXiv:cond-mat/0403409), while its gaps are usually too narrow, and its spin splittings have had only one test against measurement (Sakano et al., arXiv:1205.3005)."}, "notes": ["The bands, and so the gap, were made self-consistent with spin–orbit coupling, with no atom moved.", "The crystal has an inversion, which with time reversal keeps every level twofold, so no band's spins are split.", "The remaining notes are on the crystal's structure and ground state.", "r²SCAN+rVV10 puts Cu's and Ag's filled d levels too high, so such a compound's gap is typically 0.6 to 1.1 eV too narrow, and can close."], "values": {"r²SCAN_gap_without_the_coupling_eV": 2.86, "r²SCAN_gap_with_the_coupling_eV": 2.83, "valence_top_at": "Γ", "conduction_bottom_at": "Γ", "valence_spin_splitting_meV": 0, "valence_spin_splitting_coefficient_α_eV_Å": 0, "conduction_spin_splitting_meV": 0, "conduction_spin_splitting_coefficient_α_eV_Å": 0}, "structure": {"cell": {"a": 7.34, "b": 8.043, "c": 8.049, "alpha": 117.93, "beta": 115.11, "gamma": 92.67}, "sites": [["Ag", "2i", 0.1507, 0.1018, 0.246], ["Re", "2i", 0.2422, 0.6552, 0.9974], ["C", "2i", 0.0958, 0.9758, 0.5595], ["C", "2i", 0.4747, 0.5584, 0.5889], ["O", "2i", 0.0245, 0.3664, 0.1161], ["O", "2i", 0.2695, 0.4227, 0.8795], ["O", "2i", 0.3565, 0.7664, 0.2757], ["O", "2i", 0.3636, 0.8024, 0.9464], ["N", "2i", 0.1235, 0.0242, 0.7714], ["N", "2i", 0.4618, 0.2297, 0.3292], ["H", "2i", 0.0741, 0.818, 0.4612], ["H", "2i", 0.1711, 0.1744, 0.8718], ["H", "2i", 0.2372, 0.0592, 0.5838], ["H", "2i", 0.2412, 0.9756, 0.8411], ["H", "2i", 0.3045, 0.5038, 0.5236], ["H", "2i", 0.441, 0.4608, 0.2756], ["H", "2i", 0.4475, 0.7908, 0.5485], ["H", "2i", 0.4912, 0.1542, 0.2057]], "relaxed_in": "r²SCAN+rVV10", "starting_structure": "a measured one from the Crystallography Open Database"}, "ground_state": {"method": "r²SCAN+rVV10", "program": "dft", "energy_above_hull_meV_per_atom": 121, "magnetic_order": "none"}, "notes_on_the_results": {"notes": ["Without the coupling, neither edge is a threefold level that lies clear of the other bands, so no split-off energy is given."]}, "run_times": {"this_property": ["r²SCAN single point, 2 runs (36 atoms): 6 s (3×3×3 k-mesh) and 16 s (120 k-points) on 16 vCPUs (AMD EPYC).", "r²SCAN single point with band energies, 2 runs (36 atoms, 3×3×3 k-mesh): 8 s (bands at 7 k-points) and 19 s (bands at 124 k-points) on 16 vCPUs (AMD EPYC).", "r²SCAN+SOC single point with band energies (36 atoms, 3×3×3 k-mesh, with a search for the band edges over many further k-points): 19 s on 16 vCPUs (AMD EPYC).", "Together these used 18 vCPU-minutes."]}}